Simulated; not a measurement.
{"formula": "PdCu3Au3", "space_group": "R-3", "property": "orbital make-up of the electronic states", "method": {"name": "r²SCAN, with Löwdin's projections of the states", "program": "our DFT code", "known_error": "In our tests on 61 crystals, our DFT code and VASP agreed within 0.05 eV on a centre and 1 point on a share nine times in ten, but another choice of orbitals often changes a share by 10 to 60% of itself, and typically moves a centre by 0.1 eV, or by 0.3 for an early metal's d and 0.7 for a metal's p."}, "notes": ["Our DFT code projects the states on free atoms' orbitals, made orthogonal by Löwdin's method, and our own script averages over energy, so counts and shares are approximate.", "A shell's centre is the mean energy of the middle 80% of its filled states, over all its element's atoms, and its marks are the means around their 10% and 90% points. Its count includes its share of the bonds, so a formally empty shell has one too.", "Energies are from the Fermi level, and states are counted down to −12 eV. A shell may have gaps between its marks, so its centre is a mean and needn't be a level. Weight in a distant band can pull a mark far out, and the centre too.", "Densities of states are of both spins, and are converged to about 5%, except beside narrow peaks and in dips. Those at the Fermi level are averaged over about 0.1 eV, so beside a steep edge they take in its tail.", "These states are calculated without spin–orbit coupling, which would split Au 5d."], "caution": "Some of these results are doubtful; see the notes after them.", "values": {"filled_shells": {"Pd 4d": {"electrons_per_atom": 9.5, "centre_eV": -2.54, "lower_mark_eV": -5.1, "upper_mark_eV": -1.1}, "Cu 3d": {"electrons_per_atom": 9.8, "centre_eV": -2.5, "lower_mark_eV": -4.2, "upper_mark_eV": -1.5}, "Au 5d": {"electrons_per_atom": 9.7, "centre_eV": -4.63, "lower_mark_eV": -6.4, "upper_mark_eV": -2.1}}, "states_at_the_fermi_level_per_eV_per_atom": 0.29, "mean_states_per_eV_per_atom_in_ranges_from_the_fermi_level": {"−1.5 to 0 eV": 0.79, "−0.3 to 0 eV": 0.32, "0 to 0.3 eV": 0.3, "0 to 1.5 eV": 0.27}, "shares_at_the_fermi_level_percent": {"Cu 3d": 16, "Pd 4d": 15, "Au 5d": 12, "the rest": 57}, "states_at_the_fermi_level_per_eV_per_atom_of_its_element": {"Pd 4d": 0.31, "Cu 3d": 0.11, "Au 5d": 0.085}}, "structure": {"cell": {"a": 7.288, "c": 13.394}, "sites": [["Pd", "6c", 0, 0, 0.2401], ["Cu", "18f", 0.0481, 0.2294, 0.9187], ["Au", "18f", 0.0304, 0.243, 0.4148]], "relaxed_in": "r²SCAN", "starting_structure": "a calculated one from the Alexandria database"}, "ground_state": {"method": "r²SCAN", "program": "our DFT code", "energy_above_hull_meV_per_atom": 35, "magnetic_order": "none"}, "notes_on_the_results": {"notes": ["Within 1.5 eV of the Fermi level the density of states, per eV and atom and averaged over about 0.1 eV, is highest (2.40) at the lower end of that range. Within 1.5 eV of the Fermi level it is lowest (0.25) at +1.10 eV.", "The rest of the states lies in shells that aren't named, such as most elements' outer s, or in no orbital, as between the atoms. At the Fermi level it is so large that the named shells are a poor description. Most metals' empty p shells aren't projected on, so their neighbours' counts and shares take in part of that weight."]}, "run_times": {"this_property": ["Our DFT code, r²SCAN single point with density of states (14 atoms, 6×6×6 k-mesh, 12×12×12 k-mesh for the density of states): 1.9 min on 16 vCPUs (Intel Xeon)."]}}